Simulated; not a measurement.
{"compound": "C16H48O2Si8", "formula": "C16H48O2Si8", "g_per_mol": 497.2, "smiles": "C[Si](C)(C)O[Si]1(C)[Si](C)(C)[Si](C)(C)[Si](C)(O[Si](C)(C)C)[Si](C)(C)[Si]1(C)C", "crystal": "The start is a measured structure (at 200 K, Stueger et al., 2005, doi:10.1021/om050587w; COD 4076092). As it's used here, it's in P2_1/c and is made of molecules, with 2 C16H48O2Si8 in a primitive cell.", "method": "Plane-wave PAW DFT in VASP 6.6.1, at 520 eV, without spin–orbit coupling. rev-vdW-DF2 relaxed the crystal, with its cell and in its starting symmetry unless a mode at Γ proved clearly unstable, and the free molecule. r²SCAN-D4, r²SCAN+rVV10 and, in all but the dearest crystals, PBE0-D4 are single points on those structures. The compound is taken to stay this crystal and to evaporate whole: melting, other crystal forms, the loss of a ligand and decomposition weren't calculated, so a value doesn't show that it can be sublimed. Each molecule is in a cube that keeps it over 9 Å from its images, with a dipole correction. The crystal's k-mesh is 2×2×1 for its energies, in a primitive cell of 9.8×10.8×14.6 Å, and repeats over at least 10.5 Å for its relaxation. PBE0's exact exchange is cut off at 7 Å in both phases. No larger or smaller molecule was tried in the vapour. Its vibrations weren't calculated, so it has no vapour pressure, and the crystal's stability is untested.", "known_errors": ["In a check against measurements, rev-vdW-DF2 met our marks for enthalpies and temperatures, but missed our mark for changes between like compounds. They're mostly halides, carbonyls, cyclopentadienyls and β-diketonates, with no amide or alkoxide. Some vibrations, single points and gases' shapes were redone after its first scores.", "On 69 measured crystals the enthalpy's mean error was 13% in rev-vdW-DF2, 13% in r²SCAN-D4, 19% in r²SCAN+rVV10 and 11% in PBE0-D4, with biases of +8%, +3%, +17% and +3%. Part of that is the measurements', as two of one compound differ by 13% on average, in the 39 that have several. In rev-vdW-DF2 the change between 92 like pairs was off by 14 kJ/mol (81% of its mean size), with the right sign in 40 of the 53 changes of 10 kJ/mol or more.", "On 29, the kelvins at which a measured pressure is reached were off by 8%, 12%, 8% and 12%, in that order of methods, and the pressures by a mean 1.0, 1.6, 1.0 and 1.7 powers of ten. For the 16 metal-organics, hypothetical packings included, log10 of the calculated pressure over the measured one averaged +1.2, +1.9, +0.1 and +2.4, and 9 M(acac)3's entropies of sublimation were 12 to 20% too high, which r²SCAN+rVV10's high enthalpies offset.", "Hypothetical packings were off by 24% in 25 enthalpies and 15% in 6 temperatures, in rev-vdW-DF2. The worst temperature, ZrBr4's, was off by -44%.", "A second DFT program, our DFT code, repeated 44 early crystals' static energies on the same structures. It differed by a mean 1.5% in r²SCAN+rVV10, but was always lower in rev-vdW-DF2: by 4 to 7% for compounds with carbon, and by up to 18% for halides.", "In small crystals, 680 eV (six tested) or finer grids (five) moved the static energies by 0.6% at most. Another 3 Å on the least vacuum and the mesh's least repeat (eleven) moved them by up to 0.3%, or 2% in SbI3. A larger cell for the vibrations moved six crystals' entropies by up to 1.6%, and their lowest optical modes by up to 7%, but in 39 whose first cell had forces of over 0.04 eV/Å it moved the entropy by up to 6%, and in 17 of those a low mode by 10 to 58%. ", "For a random 30 early molecules of over 35 atoms, a longer search of the gas's shapes, from another seed, gained at most 0.6 kJ/mol (0.3% of the static energy). "], "spin": {"net_unpaired_electrons": "0", "about": "No other spin of the crystal's own molecule was calculated."}, "sublimation": [{"change": "C16H48O2Si8, crystal → C16H48O2Si8, gas", "static_energy_kJ_per_mol": {"rev-vdW-DF2": 137.9, "r²SCAN-D4": 116.3, "r²SCAN+rVV10": 131.9, "PBE0-D4": 118.0, "range": "21.6 kJ/mol, 17% of their mean size"}, "enthalpy_at_298_K_kJ_per_mol_guessed_as_2RT_less": {"rev-vdW-DF2": 132.9, "r²SCAN-D4": 111.4, "r²SCAN+rVV10": 126.9, "PBE0-D4": 113.1, "range": "21.5 kJ/mol, 18% of their mean size"}}], "parts_of_the_first_static_energy_kJ_per_mol": {"parting_the_rigid_molecules_in_rev-vdW-DF2": 145.9, "their_relaxing_in_the_gas_in_rev-vdW-DF2": -8.1, "the_D4_term_of_r²SCAN-D4": 92.2, "the_D4_term_of_PBE0-D4": 144.3}, "in_rev-vdW-DF2": {"mean_bonds_Å": {"measured": {"Si–O": 1.635, "Si–C": 1.869, "Si–Si": 2.34}, "relaxed_crystal": {"Si–O": 1.668, "Si–C": 1.892, "Si–Si": 2.359}, "gas": {"Si–O": 1.665, "Si–C": 1.891, "Si–Si": 2.357}}, "crystal": {"density_g_per_cm3": 1.079, "short_contacts_between_molecules_Å": {"C···H": 2.84, "H···H": 2.29, "C···C": 3.82}, "space_group": "P2_1/c", "hall_symbol": "-P 2ybc", "cell_Å_and_degrees": [9.791, 10.782, 16.501, 90.0, 118.549, 90.0], "fractional_sites": "Si 0.8659 0.7013 0.0823; Si 0.5288 0.8114 0.9595; Si 0.5400 0.9859 0.8759; Si 0.3617 0.8436 0.0233; O 0.7073 0.7876 0.0477; C 0.8952 0.6578 0.9813; C 0.0341 0.7950 0.1682; C 0.8484 0.5569 0.1398; C 0.4675 0.6701 0.8818; C 0.3388 0.0264 0.7789; C 0.6748 0.9460 0.8263; C 0.3545 0.6989 0.0872; C 0.1566 0.8807 0.9297; H 0.8080 0.5895 0.9364; H 0.0110 0.6160 0.0054; H 0.8871 0.7389 0.9387; H 0.0589 0.8761 0.1367; H 0.1397 0.7371 0.2004; H 0.0117 0.8291 0.2237; H 0.8360 0.5782 0.2014; H 0.9532 0.4988 0.1621; H 0.7472 0.5008 0.0928; H 0.5351 0.6604 0.8446; H 0.3435 0.6770 0.8302; H 0.4824 0.5842 0.9215; H 0.3442 0.1093 0.7414; H 0.2886 0.9504 0.7284; H 0.2591 0.0478 0.8066; H 0.6426 0.8568 0.7890; H 0.7960 0.9381 0.8818; H 0.6710 0.0179 0.7779; H 0.2940 0.7182 0.1277; H 0.4720 0.6646 0.1349; H 0.2912 0.6237 0.0382; H 0.1058 0.8032 0.8805; H 0.1543 0.9645 0.8910; H 0.0807 0.8979 0.9610"}, "gas": {"C16H48O2Si8": {"search": "The learned potential OrbMol-v2 relaxed 40 shaken starts, with any groups turned, and no other isomer tried. DFT relaxed the shape that it has in the crystal's start, and the potential's lowest. They ended within 0.3 kJ/mol.", "dipole_D": 0.2, "structure_Å": "Si -2.655 -2.455 2.610; Si 2.634 2.618 -2.469; Si -2.119 -0.485 0.169; Si 2.128 0.412 -0.232; Si -0.922 -1.390 -1.651; Si -1.294 1.608 0.887; Si 1.319 -1.668 -0.991; Si 0.920 1.276 1.604; O -1.912 -1.586 1.413; O 1.929 1.453 -1.528; C -4.095 -3.421 1.890; C -1.377 -3.630 3.315; C -3.264 -1.283 3.943; C 2.889 4.172 -1.447; C 1.464 2.963 -3.891; C 4.280 1.995 -3.122; C -3.961 -0.339 -0.258; C 3.968 0.285 0.211; C -1.011 -0.259 -3.173; C -1.700 -3.075 -2.075; C -2.376 2.300 2.292; C -1.321 2.840 -0.560; C 2.383 -2.196 -2.478; C 1.434 -2.996 0.362; C 0.949 0.027 3.036; C 1.700 2.904 2.204; H -4.885 -2.751 1.516; H -4.547 -4.080 2.649; H -3.764 -4.054 1.051; H -0.522 -3.082 3.741; H -0.989 -4.308 2.538; H -1.811 -4.250 4.117; H -2.427 -0.712 4.377; H -3.756 -1.831 4.763; H -3.993 -0.560 3.541; H 3.549 3.982 -0.585; H 3.348 4.974 -2.048; H 1.929 4.551 -1.061; H 1.879 3.730 -4.566; H 1.282 2.054 -4.486; H 0.490 3.329 -3.528; H 4.155 1.039 -3.656; H 4.724 2.717 -3.827; H 5.004 1.835 -2.308; H -4.553 0.000 0.609; H -4.377 -1.299 -0.603; H -4.101 0.399 -1.066; H 4.389 1.267 0.486; H 4.099 -0.387 1.076; H 4.561 -0.122 -0.624; H -0.505 -0.729 -4.033; H -2.055 -0.059 -3.466; H -0.515 0.704 -2.979; H -2.745 -2.956 -2.405; H -1.695 -3.741 -1.198; H -1.146 -3.576 -2.885; H -1.997 3.279 2.628; H -2.389 1.625 3.161; H -3.417 2.440 1.956; H -0.665 2.499 -1.375; H -0.965 3.830 -0.231; H -2.339 2.966 -0.963; H 2.017 -3.139 -2.916; H 2.366 -1.427 -3.267; H 3.433 -2.350 -2.179; H 1.116 -3.976 -0.031; H 2.465 -3.102 0.736; H 0.781 -2.748 1.212; H 0.412 0.430 3.912; H 1.981 -0.201 3.351; H 0.459 -0.913 2.745; H 2.744 2.748 2.525; H 1.703 3.668 1.411; H 1.142 3.310 3.063"}}}, "run_times": ["r²SCAN single point on a molecule, to choose its spin, in VASP (74 atoms): 50 s on 32 vCPUs (AMD EPYC).", "rev-vdW-DF2 relaxation of a crystal and its cell in VASP (148 atoms): 621 s on 16 vCPUs (AMD EPYC).", "single points on a crystal, up to r²SCAN+rVV10, in VASP (148 atoms): 299 s on 16 vCPUs (AMD EPYC).", "single points on a crystal, up to PBE0, in VASP (148 atoms): 1,685 s on 16 vCPUs (AMD EPYC).", "rev-vdW-DF2 single point on a molecule in its crystal's shape, in VASP (74 atoms): 135 s on 32 vCPUs (Intel Xeon).", "a search of a molecule's shapes, with the learned potential OrbMol-v2 (74 atoms): 216 s on 8 vCPUs (AMD EPYC).", "rev-vdW-DF2 relaxation of a molecule in VASP, 2 runs (74 atoms): 572 to 640 s each on 32 vCPUs (AMD EPYC, Intel Xeon).", "single points on a molecule, up to r²SCAN+rVV10, in VASP (74 atoms): 339 s on 32 vCPUs (AMD EPYC).", "single points on a molecule, up to PBE0, in VASP (74 atoms): 282 s on 32 vCPUs (AMD EPYC)."]}